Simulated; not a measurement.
{"material": "amorphous Ge₆₀Bi₃₄Si₆ oxide", "nominal_atomic_percent": {"Bi": 12.01, "Ge": 21.2, "O": 64.66, "Si": 2.12}, "how_its_cells_were_made": "The learned potential PET-MAD-S 1.6 cooled 6 melts of about 99 atoms (starting temperature 3400 to 4100 K) at 75 to 91 K/ps, with its pressure corrected to DFT's, to 45% of their starting temperature, and then to 300 K in a few ps. VASP, in r²SCAN+rVV10 without spin, then relaxed each glass's atoms and volume at 0 K. Springs kept the hot anions from pairing. So fast a quench leaves more disorder than a real glass has, and the composition may really crystallise or unmix.", "cell": "Number 1 of 6. One cell's values scatter about the glass's.", "atoms_in_the_cell": {"Bi": 12, "Ge": 21, "O": 64, "Si": 2}, "structure": {"method": "A learned potential's quench, last relaxed in r²SCAN+rVV10 by our DFT code.", "cubic_cell_side_angstrom": 11.435, "positions_angstrom": {"Bi": [[9.97, 7.32, 2.8], [8.56, 9.13, 0.3], [8.38, 9.88, 4.66], [9.9, 1.53, 11.06], [0.76, 6.33, 7.51], [1.85, 1.01, 6.03], [7.35, 3.44, 9.46], [3.68, 4.81, 10.79], [0.63, 9.83, 8.69], [6.94, 5.12, 1.52], [3.5, 10.38, 3.19], [0.33, 10.38, 1.28]], "Ge": [[6.22, 6.59, 4.63], [8.81, 8.42, 8.18], [6.8, 0.1, 2.51], [6.78, 0.09, 10.74], [9.86, 3.55, 2.45], [0.55, 7.55, 10.94], [3.57, 5.61, 3.43], [1.1, 3.89, 3.68], [5.33, 9.42, 5.86], [3.78, 3.07, 4.89], [7.18, 11.16, 7.65], [4.1, 5.02, 7.42], [4.21, 10.7, 8.25], [10.49, 3.55, 7.58], [9.93, 0.7, 7.02], [6.27, 6.54, 9.1], [4.92, 1.86, 0.88], [4.67, 8.94, 10.59], [8.41, 5.71, 6.75], [1.9, 2.12, 0.92], [9.75, 5.41, 0.07]], "O": [[6.75, 6.66, 3.0], [10.27, 11.03, 5.61], [8.32, 9.79, 7.21], [6.19, 9.71, 10.85], [10.82, 6.25, 10.43], [10.81, 9.04, 4.08], [7.44, 7.88, 9.15], [10.82, 2.15, 6.52], [6.44, 10.79, 5.9], [8.22, 1.03, 7.01], [10.01, 10.8, 0.23], [3.84, 9.5, 5.02], [0.96, 9.33, 11.0], [7.51, 11.05, 0.94], [1.86, 6.88, 0.52], [8.12, 0.24, 3.62], [7.28, 5.48, 5.45], [1.31, 10.84, 4.7], [3.89, 8.74, 0.7], [6.03, 1.65, 2.22], [5.59, 0.36, 8.25], [4.89, 9.22, 7.54], [3.37, 1.31, 1.48], [10.72, 4.76, 1.4], [0.42, 9.1, 6.6], [6.25, 5.3, 10.36], [3.6, 10.06, 9.76], [3.94, 4.05, 8.86], [8.61, 6.49, 0.92], [9.78, 4.69, 6.44], [8.3, 4.18, 2.8], [1.32, 2.64, 2.5], [5.67, 10.3, 3.03], [5.18, 0.78, 10.97], [9.13, 7.31, 6.82], [2.14, 3.37, 11.22], [5.05, 3.5, 0.38], [3.94, 6.38, 1.91], [5.43, 6.16, 7.56], [4.16, 3.92, 3.38], [0.87, 0.85, 0.31], [1.8, 5.51, 3.47], [8.65, 8.91, 2.46], [0.49, 4.32, 8.17], [7.81, 5.4, 8.36], [2.75, 11.29, 7.55], [4.84, 7.37, 9.9], [4.6, 3.79, 6.23], [8.69, 4.1, 11.08], [1.3, 7.46, 9.26], [9.41, 2.93, 8.78], [9.93, 1.99, 1.71], [7.8, 11.03, 9.37], [7.7, 1.69, 10.91], [10.82, 3.89, 3.92], [2.69, 5.91, 6.94], [2.0, 3.38, 5.12], [4.46, 6.34, 4.73], [6.47, 8.17, 5.36], [2.4, 8.49, 2.71], [10.82, 8.1, 1.02], [3.69, 1.33, 4.91], [10.78, 0.15, 8.41], [10.17, 8.75, 9.19]], "Si": [[0.07, 9.9, 5.25], [2.95, 7.65, 1.45]]}}, "density": {"method": "The volume that VASP's r²SCAN+rVV10 gave after the learned potential's quench.", "known_error": "It was 4% from the measured density (root mean square) in 45 oxide glasses and dense films.", "g_per_cm3": 5.68}, "thermal_conductivity": {"method": "Calculated by the harmonic theory of Allen and Feldman, in r²SCAN+rVV10 without spin, by our plane-wave PAW DFT code. That relaxed the cell's atoms again at its volume, to 0.003 eV/Å, and found its force constants by perturbation theory, at 500 eV and Γ. They were interpolated to 4×4×4 wavevectors, with the long-ranged forces of the Born charges. A mode's diffusivity sums its couplings to the others by the heat flux, and we gave that sum's delta function a Gaussian's standard deviation of 1 meV, which is four spacings of the lower half of the modes. The modes have Bose–Einstein statistics, and the structure is frozen at every temperature. Anharmonicity, the long free paths of sound waves, any electrons' heat and a film's interfaces are left out.", "known_error": "It usually reads low, and it failed its check on films. For about 55 bulk oxide glasses at room temperature, it gave a median 0.8 of the measured value, and 0.65 to 1.1 for eight in ten. About a quarter of those were measured as diffusivities, which we multiplied by our own heat capacities. For 19 oxide and nitride films the median was 0.8 too, but that range was 0.5 to 1.6, and it predicted the changes between one laboratory's films no better than assuming none. In–Zn and In–Ga–Zn oxides read 0.45 to 0.75, and no oxide of Hf or Zr could be checked. Other temperatures are nearly unchecked, and the cold values can be much lower still, as Si₃N₄'s was at 100 K.", "at_300_k_w_per_m_k": 0.459, "along_x_y_and_z_at_300_k_w_per_m_k": [0.463, 0.478, 0.436], "by_temperature_w_per_m_k": {"100 K": 0.278, "150 K": 0.352, "200 K": 0.4, "250 K": 0.434, "300 K": 0.459, "400 K": 0.491, "500 K": 0.51, "600 K": 0.521}}, "dielectric_response": {"method": "Perturbation theory in r²SCAN+rVV10 by our DFT code, on a shifted 2×2×2 mesh, with the ions' part from the harmonic modes at Γ. One soft mode can dominate that part in a cell.", "known_error": "These weren't themselves checked against measurements. In 356 oxide cells both constants were a median 2% above those of a method in VASP, whose static constant erred by about 25% against measured oxides. That one was 1.6 to 1.8 times too high for five of nine films with much La or Zr, and only 0.4 to 0.6 of the four highest measured constants, those of Nb₂O₅, SrTa₂O₆, LaLuO₃ and a bismuth borate.", "electronic_dielectric_constant": 3.55, "static_dielectric_constant": 13.7, "mean_born_charges_e": {"Bi": 3.79, "Ge": 3.47, "O": -1.96, "Si": 3.43}}, "run_times": ["r²SCAN+rVV10 relaxation, perturbation theory with a field and Allen–Feldman sums in our DFT code (99 atoms): 669 s on 16 vCPUs (AMD EPYC)."]}